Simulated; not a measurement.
{"formula": "Zr2PtAl2", "space_group": "P4/mbm", "property": "optical response and colour of a metal", "method": {"name": "r²SCAN", "program": "dft", "known_error": "In our tests on 21 metals, its reflectance near 633 nm missed the measured one by 4 percentage points in the median, but by 19 to 28 in copper, TiN and AuAl₂, and in an earlier test by 38 in VN."}, "notes": ["The spectrum is that of independent particles, without local fields or spin–orbit coupling. The free electrons' damping isn't calculated, but taken as 0.1 eV. The transitions between bands are smeared by 0.1 eV, and their lifetimes, which would smooth peaks and dips, are left out.", "A reflectance is a flat surface's at normal incidence, and the colour is that of its mirror reflection in daylight. They and ε are means over polarisations. The film is free-standing and has that mean ε, and the sunlight is AM1.5G. The sphere is far smaller than the wavelength, and a value for a range is a mean over photon energy.", "The lowest plasmon is taken as the first energy at which ε₁ rises through zero with an ε₂ under 2, or under 5 if that zero is sharp. The strongest peak of energy loss can lie far higher. Over 8 eV ε₁ often grazes zero, so the plasmon can be many eV wide, and another zero could have counted. Its energy hasn't been tested against measurement."], "structure": {"cell": {"a": 6.479, "c": 4.349}, "sites": [["Zr", "4g", 0.1694, 0.6694, 0], ["Pt", "2b", 0, 0, 0.5], ["Al", "4h", 0.3601, 0.8601, 0.5]], "relaxed_in": "r²SCAN", "starting_structure": "a calculated one from the Alexandria database"}, "values": {"unscreened_plasma_energy_of_free_electrons_eV": 2.07, "least_unscreened_plasma_energy_over_polarisations_eV": 1.83, "polarisation_of_plasmon_and_onset": "along c", "lowest_plasmon_eV": 16.07, "interband_onset_eV": null, "reflectance_percent": {"450 nm": 49, "550 nm": 52, "633 nm": 53, "650 nm": 53}, "permittivity_at_633_nm": {"ε1": 5.7, "ε2": 24}, "interband_ε2": {"0.5 eV": 20, "0.75 eV": 20, "1 eV": 23, "1.25 eV": 27, "1.5 eV": 29, "2 eV": 23, "3 eV": 14, "5 eV": 9.2}, "colour_CIELAB": {"L*": 77, "a*": -1, "b*": 3, "C*": 3}, "sunlight_absorbed_by_an_opaque_piece_percent": 47, "daylight_through_a_10_nm_film_percent": 20, "width_of_hyperbolic_range_eV": 0.0, "absorption_of_a_small_sphere_in_water_um2_per_um3": {"400 to 700 nm": 13, "700 to 1350 nm": 3.7}, "mean_interband_ε2_from_800_to_2500_nm": 24}, "ground_state": {"method": "r²SCAN", "program": "dft", "energy_above_hull_meV_per_atom": 47, "magnetic_order": "none"}, "notes_on_the_results": {"notes": ["The free electrons' plasma energy is 2.07 eV (1.8 across c and 2.5 along c). The plasmon is given for light polarised along c, where the crystal conducts best. That polarisation's ε₁ first rises through zero at 0.47 eV, but with an ε₂ of 25 that is too damped to count as a plasmon. The lowest zero that is sharp, or has little loss, is the plasmon at 16.07 eV.", "Up to 8 eV, the mean ε₂ of the transitions between bands has a local peak of 29 at 1.5 eV. For light polarised along c, the ε₂ of the transitions between bands is already over 1 at 0.3 eV, the lowest energy that is looked at, so no onset is given. A clear window, in which it stays under 1 just above the plasmon, is looked for only where the plasmon lies under 5 eV.", "At 633 nm, depending on the polarisation, it reflects 56% across c and 46% along c, a contrast of 10 points.", "The absorption of a small sphere of it in water has no strong, clear peak between 0.5 and 5 eV, but rises to 48 μm² per μm³ by 5 eV. The sphere's plasmon needs ε₁ near −3.5 and a small ε₂.", "From 2.33 eV to 4.28 eV, ε₁ is negative for one polarisation and positive for another, and that is the widest of several such stretches. But to count as hyperbolic it has to be larger in size than ε₂ in both, and no such range is 0.05 eV wide. Within that stretch it comes nearest at 2.56 eV, where ε is −5.2 + 19i across c and 7.4 + 11i along c."]}, "run_times": {"this_property": ["r²SCAN single point with independent-particle optics (10 atoms, 320 k-points, 80-point k-mesh for the optics, 133 bands, k·p interpolation between the k-points): 57 s on 4 vCPUs (AMD EPYC)."]}}